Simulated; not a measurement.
{"formula": "Li6PS5At", "space_group": "Cc", "property": "electric field gradients and quadrupole couplings", "method": {"name": "r²SCAN", "program": "dft", "known_error": "In our tests on 74 crystals, 83 quadrupole couplings of various elements lay typically 10% from the measured ones, and within 25% four times in five, though small ones can be far off."}, "notes": ["The gradients are for atoms at rest. Vzz is the tensor's principal value of largest size. A coupling is the size of eQVzz/h, for the isotope's tabulated quadrupole moment Q (Stone, IAEA, INDC(NDS)-0833, 2021). A site's number counts its element's sites in the structure's order.", "Spin–orbit coupling is left out, which can move the gradients at and beside At. In our tests it moved some heavy elements' by next to nothing, and Bi's in Bi₂Se₃ by over half.", "We haven't compared a gradient at At with measurement, so the known error doesn't cover it.", "The remaining notes are on the crystal's structure and ground state.", "Nearly all the compounds of At from which the hull is built are copies of like elements' compounds, so a missing competing phase is likelier than usual.", "Spin–orbit coupling, left out unless a result names it, is strong in At. In our r²SCAN tests it raised four astatides' formation energies by 0.2 eV per At atom, lowered KAtF₄'s by as much, and narrowed the astatides' gaps by up to 0.9 eV.", "The gap in r²SCAN is typically 20 to 30% too narrow, by our tests.", "With spin–orbit coupling a gap in r²SCAN is usually too narrow, so it needn't be nearer the real one than the gap without."], "caution": "Some of these results are doubtful; see the notes after them.", "values": {"sites": {"Li1": {"Vzz_1e21_V_per_m2": 0.163, "asymmetry": 0.63, "Vzz_axis": "at 85° to its shortest bond (to S)", "isotope": "7Li", "quadrupole_coupling_size_MHz": 0.158, "highest_NQR_line_MHz": 0.084}, "Li2": {"Vzz_1e21_V_per_m2": -0.129, "asymmetry": 0.9, "Vzz_axis": "towards a neighbouring S", "isotope": "7Li", "quadrupole_coupling_size_MHz": 0.125, "highest_NQR_line_MHz": 0.07}, "Li3": {"Vzz_1e21_V_per_m2": 0.145, "asymmetry": 0.73, "Vzz_axis": "at 84° to its shortest bond (to S)", "isotope": "7Li", "quadrupole_coupling_size_MHz": 0.14, "highest_NQR_line_MHz": 0.076}, "Li4": {"Vzz_1e21_V_per_m2": 0.147, "asymmetry": 0.66, "Vzz_axis": "at 84° to its shortest bond (to S)", "isotope": "7Li", "quadrupole_coupling_size_MHz": 0.143, "highest_NQR_line_MHz": 0.076}, "Li5": {"Vzz_1e21_V_per_m2": 0.162, "asymmetry": 0.81, "Vzz_axis": "at 85° to its shortest bond (to S)", "isotope": "7Li", "quadrupole_coupling_size_MHz": 0.157, "highest_NQR_line_MHz": 0.087}, "Li6": {"Vzz_1e21_V_per_m2": -0.116, "asymmetry": 0.97, "isotope": "7Li", "quadrupole_coupling_size_MHz": 0.112, "highest_NQR_line_MHz": 0.064}, "P": {"Vzz_1e21_V_per_m2": 0.25, "asymmetry": 0.64}, "S1": {"Vzz_1e21_V_per_m2": 0.25, "asymmetry": 0.97, "isotope": "33S", "quadrupole_coupling_size_MHz": 0.426, "highest_NQR_line_MHz": 0.244}, "S2": {"Vzz_1e21_V_per_m2": 19.8, "asymmetry": 0.04, "isotope": "33S", "quadrupole_coupling_size_MHz": 33.3, "highest_NQR_line_MHz": 16.6}, "S3": {"Vzz_1e21_V_per_m2": 20.0, "asymmetry": 0.0, "isotope": "33S", "quadrupole_coupling_size_MHz": 33.6, "highest_NQR_line_MHz": 16.8}, "S4": {"Vzz_1e21_V_per_m2": 19.9, "asymmetry": 0.02, "isotope": "33S", "quadrupole_coupling_size_MHz": 33.4, "highest_NQR_line_MHz": 16.7}, "S5": {"Vzz_1e21_V_per_m2": 19.8, "asymmetry": 0.05, "isotope": "33S", "quadrupole_coupling_size_MHz": 33.3, "highest_NQR_line_MHz": 16.6}, "At": {"Vzz_1e21_V_per_m2": -3.57, "asymmetry": 0.82}}}, "structure": {"cell": {"a": 12.573, "b": 7.253, "c": 12.393, "beta": 109.31}, "sites": [["Li", "4a", 0, 0.0059, 0], ["Li", "4a", 0.0176, 0.4928, 0.0004], ["Li", "4a", 0.1952, 0.0459, 0.7602], ["Li", "4a", 0.1971, 0.4433, 0.7611], ["Li", "4a", 0.2058, 0.1934, 0.5082], ["Li", "4a", 0.4283, 0.2497, 0.1793], ["P", "4a", 0.4598, 0.2464, 0.7391], ["S", "4a", 0.0866, 0.2458, 0.6158], ["S", "4a", 0.1329, 0.2554, 0.3002], ["S", "4a", 0.4009, 0.48, 0.7936], ["S", "4a", 0.4011, 0.0155, 0.7964], ["S", "4a", 0.4066, 0.2433, 0.5637], ["At", "4a", 0.2058, 0.2388, 0.9838]], "relaxed_in": "r²SCAN", "starting_structure": "a guess, made by putting other elements into another crystal's structure, with its cell estimated from like compounds, by learned potentials and a fit to DFT's volumes"}, "ground_state": {"method": "r²SCAN", "program": "dft", "energy_above_hull_meV_per_atom": 0, "magnetic_order": "none"}, "notes_on_the_results": {"notes": ["Where the asymmetry is near 1, Vzz's sign and axis say little."]}, "run_times": {"this_property": ["r²SCAN single point with electric field gradients (26 atoms, 72 k-points): 16 s on 16 vCPUs (Intel Xeon)."]}}